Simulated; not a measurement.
{"formula": "C14H22O8P2S2", "space_group": "P-1", "property": "orbital make-up of the electronic states", "method": {"name": "r²SCAN+rVV10, with Löwdin's projections of the states", "program": "our DFT code", "known_error": "In our tests on 61 crystals, our DFT code and VASP agreed within 0.05 eV on a centre and 1 point on a share nine times in ten, but another choice of orbitals often changes a share by 10 to 60% of itself, and typically moves a centre by 0.1 eV, or by 0.3 for an early metal's d and 0.7 for a metal's p."}, "notes": ["Our DFT code projects the states on free atoms' orbitals, made orthogonal by Löwdin's method, and our own script averages over energy, so counts and shares are approximate.", "A shell's centre is the mean energy of the middle 80% of its filled states, over all its element's atoms, and its marks are the means around their 10% and 90% points. Its count includes its share of the bonds, so a formally empty shell has one too.", "What a shell has below the lowest energy that is counted, as in the 2s bands of N, O and F, is left out, so its count can be short.", "Energies are from the valence-band top, and states are counted down to −12 eV. A shell may have gaps between its marks, so its centre is a mean and needn't be a level. Weight in a distant band can pull a mark far out, and the centre too.", "The shares of the highest filled and the lowest empty state are means over any states that are degenerate with them. Those within 0.3 eV can differ, since a flatter band nearby can outweigh that state.", "The rest of the states lies in shells that aren't named, such as most elements' outer s, or in no orbital, as between the atoms.", "The remaining notes are on the crystal's structure and ground state.", "In a crystal of molecules, the gap in r²SCAN+rVV10 was typically 35 to 45% narrower than by G₀W₀ in our tests."], "values": {"filled_shells": {"C 2p": {"electrons_per_atom": 3.0, "centre_eV": -4.66, "lower_mark_eV": -8.7, "upper_mark_eV": -1.2}, "H 1s": {"electrons_per_atom": 0.6, "centre_eV": -5.69, "lower_mark_eV": -9.7, "upper_mark_eV": -3.2}, "P 3p": {"electrons_per_atom": 1.3, "centre_eV": -6.35, "lower_mark_eV": -9.6, "upper_mark_eV": -3.5}, "O 2p": {"electrons_per_atom": 5.0, "centre_eV": -3.73, "lower_mark_eV": -8.0, "upper_mark_eV": -1.3}, "S 3p": {"electrons_per_atom": 2.7, "centre_eV": -4.46, "lower_mark_eV": -6.6, "upper_mark_eV": -0.4}}, "shares_within_0.3_eV_of_the_valence_band_top_percent": {"C 2p": 73, "O 2p": 16, "S 3p": 6, "H 1s": 1, "the rest": 3}, "shares_within_0.3_eV_of_the_conduction_band_bottom_percent": {"C 2p": 90, "O 2p": 3, "P 3p": 3, "the rest": 4}, "shares_of_the_highest_filled_state_percent": {"C 2p": 80, "O 2p": 13, "S 3p": 4, "H 1s": 1, "the rest": 2}, "shares_of_the_lowest_empty_state_percent": {"C 2p": 90, "O 2p": 3, "P 3p": 2, "H 1s": 1, "the rest": 4}}, "structure": {"cell": {"a": 6.693, "b": 8.678, "c": 8.713, "alpha": 73.9, "beta": 72.38, "gamma": 76.18}, "sites": [["C", "2i", 0.0293, 0.0468, 0.0434], ["C", "2i", 0.107, 0.9293, 0.8005], ["C", "2i", 0.2182, 0.114, 0.9708], ["C", "2i", 0.2368, 0.6516, 0.171], ["C", "2i", 0.2919, -0.0054, 0.737], ["C", "2i", 0.3019, 0.4173, 0.4392], ["C", "2i", 0.3469, 0.0876, 0.8215], ["H", "2i", 0.0892, 0.6153, 0.1771], ["H", "2i", 0.2033, -0.0003, 0.4044], ["H", "2i", 0.1512, 0.38, 0.4554], ["H", "2i", 0.1783, 0.5683, 0.7894], ["H", "2i", 0.2124, 0.7289, 0.2571], ["H", "2i", 0.2616, 0.1886, 0.0324], ["H", "2i", 0.3074, 0.7119, 0.045], ["H", "2i", 0.2809, 0.5218, 0.4924], ["H", "2i", 0.3952, 0.9738, 0.6196], ["H", "2i", 0.4106, 0.3156, 0.4916], ["H", "2i", 0.4898, 0.1411, 0.7672], ["P", "2i", 0.0473, 0.8172, 0.6797], ["O", "2i", 0.0316, 0.64, 0.7803], ["O", "2i", 0.1863, 0.1157, 0.3352], ["O", "2i", 0.2101, 0.828, 0.5164], ["O", "2i", 0.3805, 0.4602, 0.7902], ["S", "2i", 0.4226, 0.4726, 0.2225]], "relaxed_in": "r²SCAN+rVV10", "starting_structure": "a measured one from the Crystallography Open Database"}, "ground_state": {"method": "r²SCAN+rVV10", "program": "our DFT code", "energy_above_hull_meV_per_atom": 136, "magnetic_order": "none"}, "notes_on_the_results": {"notes": ["The remaining notes are on the crystal's structure and ground state.", "Its volume ends 6% smaller than in the measured structure from which it began. The calculation leaves out thermal and zero-point expansion."]}, "run_times": {"this_property": ["Our DFT code, r²SCAN+rVV10 single point with density of states (48 atoms, 36 k-points, 441-point k-mesh for the density of states): 95 s on 16 vCPUs (AMD EPYC)."]}}